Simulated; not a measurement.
{"material": "amorphous SiO₂/largely crystalline HfO₂ with an oxide layer of 75% Y and 25% Ti", "family": "dipole layers between amorphous silica and largely crystalline hafnia", "design": {"dopant": "Ti", "codopant": "Y", "share": 75}, "added_cations_1e14_per_cm2": {"Ti": 1.81, "Y": 5.44}, "method": "Learned potentials made this structure. NEP89 quenched the two films, and PET-MAD relaxed them, and then, with every mass set to 25 u, melted the middle of the stack at 5000 K, held it at 3200 K for 4.5 ps, cooled it to 1400 K in 9 ps and then to 100 K, and relaxed it. r²SCAN at 500 eV (PAW, Γ point, dipole correction) then relaxed it for up to 12 steps, towards 0.12 eV/Å. Atoms tagged 0 stayed where the potentials put them, and those tagged 2 moved as one body. The undoped stacks' and crystalline oxides' values were calculated beforehand in the DFT code, with the same PAW files. A threshold shift is the vacuum step of a blank, which is the same stack with a layer of HfO₂, less this stack's.", "check_against_measurements": "This method missed its check: for six elements, differences between mean shifts were 0.32 V off, where 0.25 was allowed and predicting no change gives 0.44. That supports a large change's direction, and not its size. The other quantities are unchecked. Measured with Ti alone, in other stacks: about +0.25 V for 1 nm of its oxide (Maeng et al., Applied Physics Letters 96, 082905, 2010). Measured with Y alone, in other stacks: −0.14 V for 0.1 nm of its oxide, and −0.22 V for 0.7 nm (Zheng et al., IEEE Transactions on Electron Devices, 2022).", "limits": "There is no silicon channel, gate metal or fixed charge, and the layer was put at the interface by hand. The potentials have no explicit long-range electrostatics. PET-MAD's energies favour large dipoles more than r²SCAN's do, so it probably exaggerates differences between layers. The slab's free faces can set its gap. The melt's height is fixed by an assumed volume for each oxide, which the added thickness mostly repeats.", "note": "This is one small glass. Its step scatters from glass to glass by 0.6 to 1.2 V, depending on the layer, so only the mean of many is a prediction. A state's shares are as the DFT code divides it among the atoms, and another division would give other shares.", "zero_of_the_shifts": "The blank only adds HfO₂ to HfO₂, which should shift nothing, yet its vacuum step lies 0.26 ± 0.05 V from that of the stack with no layer, for an unknown cause. So the zero of these shifts is unsure by about that much, and those from the blank were mostly more negative than the measured ones. This layer's mean shift is negative from the blank and positive from the stack with no layer, so the calculation doesn't show which way it moves a threshold.", "threshold_shift_of_all_cells_V": {"mean": -0.217, "standard_error": 0.07, "cells": 128, "mean_from_the_stack_with_no_layer": 0.047}, "r2SCAN": {"vacuum_step_hafnia_less_silica_eV": -1.063, "slab_gap_eV": 3.508, "highest_filled_state_shares": {"O": 0.95, "Si": 0.0, "Hf": 0.05, "Y": 0.0, "Ti": 0.0}, "lowest_empty_state_shares": {"O": 0.22, "Si": 0.01, "Hf": 0.01, "Y": 0.02, "Ti": 0.75}, "threshold_shift_V": -0.227, "largest_force_left_eV_per_angstrom": 1.335, "dopants": {"Ti": {"effective_coordination_number": 4.1, "oxygen_bond_angstrom": 1.847, "share_of_its_oxygens_on_Si": 0.62, "share_of_its_oxygens_on_Hf": 0.12}, "Y": {"effective_coordination_number": 4.85, "oxygen_bond_angstrom": 2.226, "share_of_its_oxygens_on_Si": 0.43, "share_of_its_oxygens_on_Hf": 0.48}}, "Si_O_Si_bridges": 42, "oxygens_on_one_Si": 12, "O_O_bonds": 0}, "structure_from_the_learned_potentials": {"cell_angstrom": [10.5, 10.5, 29.0], "elements": "O Si O Si O O O Si Si Si Si O O O O O O O Si O O O O O O O O Si Si O O O Si Si Si Si O O O O O Si O Si Si O O Si O O O Si Si Si O O Si O O O O O O O O O O Si Si O O Si O O O Hf Hf O O O O Hf Hf O O Hf O O O Hf Hf O Hf O O O O O O Hf Hf Hf O Hf Hf O O O O O O O O O Hf Hf Hf O O O O Hf Hf O O O Hf O O Hf O Hf Hf O Hf O O O O Hf O O O O O Y Ti Ti O Y O O Y O O O O Y O Y Y O O O O", "tags": "000111001000100001110011001000101100001100001110000111111100111110111110122111221122221221111121112222111211111111122221222222111121212122122222111111111111111111111", "positions_angstrom": [[5.39, 8.342, 5.747], [2.246, 3.444, 5.831], [2.34, 6.485, 7.815], [2.34, 7.854, 11.807], [8.953, 5.217, 10.582], [5.926, 0.788, 11.938], [1.194, 2.421, 5.114], [0.856, 8.887, 6.33], [7.522, 4.627, 10.054], [4.861, 2.137, 6.446], [2.404, 6.354, 6.186], [0.125, 1.775, 7.439], [9.88, 9.526, 10.277], [1.341, 10.381, 5.892], [5.27, 7.155, 8.063], [6.27, 3.005, 6.458], [5.158, 4.375, 8.306], [3.127, 4.036, 9.796], [2.043, 3.347, 10.778], [1.48, 3.748, 16.446], [3.773, 2.955, 5.539], [7.704, 4.504, 8.342], [9.146, 9.961, 12.778], [5.292, 9.3, 14.86], [3.962, 6.274, 5.818], [1.108, 8.76, 7.927], [2.431, 7.919, 10.146], [6.443, 4.4, 7.31], [5.823, 9.786, 6.361], [7.312, 9.922, 5.772], [7.487, 10.403, 10.302], [1.628, 7.661, 5.591], [6.477, 8.198, 14.984], [6.151, 2.397, 11.547], [0.986, 2.712, 8.419], [5.941, 8.342, 8.918], [6.418, 5.698, 6.318], [5.719, 9.681, 7.99], [0.874, 8.496, 12.204], [2.792, 6.438, 12.445], [4.353, 1.982, 7.997], [0.433, 1.247, 5.935], [5.031, 0.62, 5.888], [8.786, 10.09, 6.325], [10.431, 9.782, 11.813], [5.358, 8.775, 10.368], [3.556, 8.817, 12.404], [1.553, 7.498, 8.829], [9.752, 8.802, 6.062], [9.444, 0.815, 5.473], [1.853, 4.984, 5.496], [1.736, 1.593, 13.082], [10.464, 5.13, 10.083], [6.37, 9.844, 11.34], [0.855, 0.603, 12.135], [2.538, 2.681, 12.149], [8.69, 10.288, 14.311], [4.965, 2.58, 10.467], [0.121, 3.906, 9.066], [8.699, 10.322, 7.94], [7.605, 8.193, 9.071], [6.384, 5.61, 10.669], [2.934, 0.824, 13.888], [0.358, 6.577, 9.47], [1.553, 2.085, 9.807], [2.088, 3.343, 7.43], [0.981, 4.532, 11.259], [8.498, 9.569, 9.365], [4.381, 3.214, 9.113], [7.39, 3.102, 10.717], [6.136, 3.079, 13.03], [5.295, 6.881, 6.461], [5.258, 1.68, 15.426], [7.779, 0.484, 23.882], [7.45, 9.234, 22.069], [4.663, 5.678, 19.73], [7.305, 0.48, 18.621], [8.499, 9.28, 18.122], [10.219, 0.488, 23.831], [4.922, 9.24, 21.873], [0.682, 8.913, 18.054], [1.946, 4.094, 18.422], [1.088, 3.983, 22.358], [2.528, 3.982, 23.884], [4.969, 7.488, 23.831], [8.924, 5.734, 23.458], [8.73, 3.905, 19.827], [7.778, 3.983, 23.886], [2.201, 2.233, 22.07], [9.879, 2.228, 19.783], [7.307, 7.588, 18.41], [1.015, 2.533, 14.194], [7.299, 3.933, 18.331], [8.781, 0.486, 20.009], [2.529, 0.482, 23.884], [5.85, 5.446, 18.09], [6.083, 7.426, 20.068], [0.834, 0.35, 20.121], [7.451, 2.235, 22.071], [3.673, 5.733, 23.459], [3.674, 9.232, 23.458], [6.338, 3.985, 22.359], [8.647, 2.105, 17.908], [9.797, 5.723, 19.736], [9.924, 9.205, 19.702], [2.201, 9.234, 22.069], [3.504, 3.999, 19.903], [3.243, 5.815, 18.104], [3.319, 2.28, 18.055], [0.754, 3.994, 20.188], [6.006, 6.841, 14.143], [3.571, 7.439, 20.109], [6.011, 9.386, 18.307], [6.087, 3.997, 20.164], [4.681, 2.298, 19.73], [1.087, 0.484, 22.358], [8.924, 2.234, 23.459], [10.219, 3.989, 23.828], [10.173, 2.241, 21.874], [0.731, 5.82, 18.347], [7.779, 7.483, 23.883], [1.088, 7.484, 22.356], [8.924, 9.233, 23.458], [2.528, 7.482, 23.882], [10.172, 9.243, 21.872], [10.172, 5.742, 21.872], [4.653, 9.255, 19.765], [0.815, 7.546, 20.273], [0.751, 2.211, 18.363], [2.105, 7.437, 18.729], [2.201, 5.732, 22.069], [2.136, 0.497, 18.481], [6.338, 7.484, 22.358], [2.588, 8.705, 15.084], [6.338, 0.483, 22.357], [6.926, 3.869, 16.024], [7.451, 5.733, 22.072], [10.22, 7.489, 23.829], [6.099, 0.515, 20.263], [3.674, 2.233, 23.46], [4.923, 2.239, 21.875], [4.968, 3.988, 23.831], [4.969, 0.485, 23.83], [4.922, 5.742, 21.874], [6.552, 7.474, 16.456], [0.582, 8.568, 15.821], [6.597, 2.492, 14.752], [3.669, 9.593, 14.108], [8.368, 5.773, 18.182], [3.211, 2.342, 15.767], [3.608, 0.556, 19.939], [0.678, 6.6, 15.11], [10.497, 1.959, 16.231], [3.172, 9.18, 18.302], [6.107, 2.185, 18.288], [6.621, 8.73, 12.433], [1.768, 0.715, 16.506], [5.416, 5.511, 15.92], [7.974, 1.235, 14.54], [5.362, 6.965, 12.029], [1.783, 5.082, 14.285], [7.912, 8.964, 14.854], [10.023, 10.41, 15.217], [3.742, 4.468, 15.064], [8.793, 7.521, 19.945]]}, "structure_after_r2SCAN": {"cell_angstrom": [10.5, 10.5, 29.0], "elements": "O Si O Si O O O Si Si Si Si O O O O O O O Si O O O O O O O O Si Si O O O Si Si Si Si O O O O O Si O Si Si O O Si O O O Si Si Si O O Si O O O O O O O O O O Si Si O O Si O O O Hf Hf O O O O Hf Hf O O Hf O O O Hf Hf O Hf O O O O O O Hf Hf Hf O Hf Hf O O O O O O O O O Hf Hf Hf O O O O Hf Hf O O O Hf O O Hf O Hf Hf O Hf O O O O Hf O O O O O Y Ti Ti O Y O O Y O O O O Y O Y Y O O O O", "tags": "000111001000100001110011001000101100001100001110000111111100111110111110122111221122221221111121112222111211111111122221222222111121212122122222111111111111111111111", "positions_angstrom": [[5.39, 8.342, 5.747], [2.246, 3.444, 5.831], [2.34, 6.485, 7.815], [2.584, 7.908, 11.65], [8.98, 5.17, 10.602], [5.965, 0.687, 11.887], [1.194, 2.421, 5.114], [0.856, 8.887, 6.33], [7.576, 4.554, 10.036], [4.861, 2.137, 6.446], [2.404, 6.354, 6.186], [0.125, 1.775, 7.439], [9.924, 9.24, 10.134], [1.341, 10.381, 5.892], [5.27, 7.155, 8.063], [6.27, 3.005, 6.458], [5.158, 4.375, 8.306], [3.161, 3.972, 9.874], [2.03, 3.28, 10.81], [1.197, 2.94, 16.357], [3.773, 2.955, 5.539], [7.704, 4.504, 8.342], [9.165, 9.338, 12.621], [5.48, 8.728, 14.857], [3.962, 6.274, 5.818], [1.108, 8.76, 7.927], [2.514, 8.049, 10.008], [6.443, 4.4, 7.31], [5.823, 9.786, 6.361], [7.312, 9.922, 5.772], [7.581, 10.283, 10.337], [1.628, 7.661, 5.591], [6.481, 7.484, 14.869], [6.204, 2.296, 11.485], [0.986, 2.712, 8.419], [5.941, 8.342, 8.918], [6.418, 5.698, 6.318], [5.719, 9.681, 7.99], [1.04, 8.3, 12.132], [3.222, 6.496, 12.089], [4.353, 1.982, 7.997], [0.433, 1.247, 5.935], [5.031, 0.62, 5.888], [8.786, 10.09, 6.325], [10.462, 9.456, 11.668], [5.394, 8.75, 10.352], [3.716, 8.975, 12.218], [1.553, 7.498, 8.829], [9.752, 8.802, 6.062], [9.444, 0.815, 5.473], [1.853, 4.984, 5.496], [1.521, 1.312, 12.946], [10.502, 5.107, 10.114], [6.414, 9.722, 11.326], [0.671, 0.405, 11.898], [2.366, 2.506, 12.178], [8.572, 9.465, 14.118], [5.015, 2.52, 10.438], [0.121, 3.906, 9.066], [8.699, 10.322, 7.94], [7.595, 8.133, 8.996], [6.392, 5.474, 10.597], [2.647, 0.491, 13.755], [0.41, 6.564, 9.532], [1.556, 2.064, 9.783], [2.088, 3.343, 7.43], [1.01, 4.5, 11.273], [8.523, 9.464, 9.313], [4.394, 3.2, 9.115], [7.452, 3.023, 10.704], [6.151, 2.842, 13.038], [5.295, 6.881, 6.461], [4.868, 0.678, 14.833], [7.292, -0.474, 23.636], [6.964, 8.276, 21.822], [4.192, 4.752, 19.451], [6.838, -0.483, 18.388], [8.03, 8.34, 17.963], [9.733, -0.47, 23.585], [4.435, 8.282, 21.626], [0.271, 8.41, 17.874], [1.545, 3.107, 18.427], [0.602, 3.026, 22.111], [2.041, 3.024, 23.637], [4.482, 6.53, 23.584], [8.438, 4.776, 23.211], [8.255, 2.946, 19.646], [7.292, 3.026, 23.64], [1.715, 1.276, 21.823], [9.397, 1.263, 19.559], [6.887, 6.646, 18.272], [0.641, 2.046, 14.091], [6.841, 2.964, 18.16], [8.278, -0.44, 19.799], [2.042, -0.475, 23.637], [5.382, 4.512, 17.742], [5.592, 6.436, 19.863], [0.328, -0.498, 19.966], [6.964, 1.277, 21.824], [3.186, 4.775, 23.212], [3.187, 8.274, 23.211], [5.852, 3.027, 22.112], [8.192, 1.189, 17.7], [9.312, 4.775, 19.532], [9.468, 8.293, 19.481], [1.714, 8.276, 21.823], [3.069, 3.036, 19.832], [2.733, 4.74, 17.968], [2.879, 1.38, 17.951], [0.266, 3.002, 20.024], [5.999, 6.252, 13.879], [3.072, 6.5, 19.675], [5.549, 8.386, 18.09], [5.623, 3.044, 19.886], [4.252, 1.318, 19.524], [0.601, -0.474, 22.112], [8.438, 1.276, 23.213], [9.733, 3.031, 23.581], [9.687, 1.283, 21.627], [0.221, 4.757, 18.17], [7.293, 6.526, 23.636], [0.602, 6.526, 22.109], [8.437, 8.276, 23.212], [2.042, 6.524, 23.635], [9.686, 8.285, 21.625], [9.686, 4.784, 21.626], [4.135, 8.255, 19.483], [0.347, 6.637, 19.913], [0.296, 1.284, 18.132], [1.557, 6.452, 18.23], [1.714, 4.774, 21.822], [1.645, -0.456, 18.372], [5.852, 6.526, 22.111], [2.877, 8.442, 14.652], [5.851, -0.475, 22.11], [6.657, 2.795, 15.834], [6.965, 4.775, 21.825], [9.733, 6.531, 23.582], [5.614, -0.415, 20.0], [3.187, 1.275, 23.213], [4.437, 1.281, 21.628], [4.482, 3.03, 23.584], [4.483, -0.473, 23.583], [4.436, 4.784, 21.627], [6.484, 6.591, 16.237], [1.023, 8.425, 15.67], [6.35, 1.587, 14.479], [4.01, 9.531, 13.976], [7.897, 4.791, 17.986], [2.984, 1.587, 15.732], [3.116, -0.434, 19.74], [1.465, 6.299, 16.107], [10.121, 1.239, 16.016], [2.714, 8.284, 17.924], [5.619, 1.216, 18.003], [6.605, 8.629, 12.442], [1.478, -0.051, 16.3], [5.471, 4.673, 15.485], [7.728, 0.356, 14.363], [5.316, 6.79, 11.896], [1.7, 4.548, 14.948], [8.002, 8.052, 14.667], [9.852, 9.745, 15.061], [3.601, 3.699, 15.087], [8.329, 6.578, 19.738]]}, "run_times": ["melt and quench of 2 cells with the learned potential PET-MAD, 64 runs (165 atoms): 2,120 to 9,281 s each on 4 vCPUs (AMD EPYC, Intel Xeon).", "r²SCAN relaxation, 128 runs (165 atoms): 113 to 1,138 s each on 16 vCPUs (AMD EPYC, Intel Xeon).", "HSE06 single point, 4 runs (165 atoms): 720 to 931 s each on 16 vCPUs (Intel Xeon)."]}